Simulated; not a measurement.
{"formula": "Na3PbF6", "space_group": "R3", "property": "effective masses", "method": {"name": "r²SCAN without spin–orbit coupling or phonons, as the bare bands' conductivity masses, averaged over each edge's carriers at 300 K", "program": "The DFT code and BoltzTraP2 26.3.1"}, "notes": ["A carrier's mass is the harmonic mean over directions.", "The distance to the next band is the least at one k-point, among the states within 0.1 eV of the edge.", "The masses are averaged over magnetic domains.", "The moments are held in their order, which a real crystal may have lost at 300 K. Another order, even of nearly the same energy, can halve or double a heavy mass.", "The remaining notes are on the crystal's structure and ground state.", "r²SCAN can choose the wrong magnetic order, or give one to a crystal that really has none."], "caution": "Some of these results are doubtful; see the notes after them.", "values": {"electron_mass_mₑ": 3.3, "electron_masses_by_direction_mₑ": {"in the ab plane": 3.6, "along c": 2.8}, "electron_density_of_states_mass_mₑ": 2.6, "effective_density_of_conduction_states_at_300_K_per_cm3": 1.1e+20, "distance_to_the_next_conduction_band_of_its_spin_eV": "over 5", "hole_mass_mₑ": 6.8, "hole_masses_by_direction_mₑ": {"in the ab plane": 7.5, "along c": 5.8}, "hole_density_of_states_mass_mₑ": 7.2, "effective_density_of_valence_states_at_300_K_per_cm3": 4.8e+20, "distance_to_the_next_valence_band_of_its_spin_eV": 2.65}, "structure": {"cell": {"a": 5.818, "c": 14.976}, "sites": [["Na", "3a", 0, 0, 0], ["Na", "3a", 0, 0, 0.2136], ["Na", "3a", 0, 0, 0.499], ["Pb", "3a", 0, 0, 0.7123], ["F", "9b", 0.038, 0.3716, 0.7724], ["F", "9b", 0.0496, 0.6694, 0.2777]], "relaxed_in": "r²SCAN", "starting_structure": "a calculated one from the Alexandria database"}, "ground_state": {"method": "r²SCAN", "program": "dft", "energy_above_hull_meV_per_atom": 64, "magnetic_order": "antiferromagnetic"}, "notes_on_the_results": {"notes": ["Electrons: 3.62 mₑ in the ab plane and 2.84 along c, with a harmonic mean of 3.32. Their density-of-states mass, with all bands and valleys, is 2.62 mₑ. At the edge's own wavevector, the next band of its spin lies 5.58 eV higher. Among the states within 0.1 eV of the edge, that vertical distance falls to about 5.11 eV.", "The gap of these bands, 0.41 eV, is well under HSE06's, 1.28, so their edges may be other states than the real ones, or have other shapes.", "The magnetic cell is twice as large as the crystal's primitive cell. That folds the bands, so the next band can be the same one, brought from another wavevector.", "The remaining notes are on the crystal's structure and ground state.", "In r²SCAN, a gap as narrow as this crystal's is often half the real one, or less.", "By the formula's charges, its Pb has a partly filled s shell, so in the real crystal those ions may split into two valences, and have no moments. In our tests the lowest forms of BaBiO₃, SrBiO₃ and BiO₂ had two Bi sites and no moments."], "on_the_method": {"known_error": "We have no test on magnets or on bands as narrow as its electrons' and holes', whose masses depend strongly on the functional, and whose real carriers often hop as small polarons."}}, "run_times": {"this_property": ["r²SCAN single point with band energies, 4 runs (20 atoms, 350 k-points, spin-polarised): from 61 s (bands at 98 k-points) to 5.7 min (bands at 296 k-points) on 16 vCPUs, summing to 14 min.", "BoltzTraP2, band interpolation and Boltzmann transport (20 atoms, 4 bands, 354 irreducible k-points): 2 s on 4 vCPUs (AMD EPYC).", "Together these used 3.6 vCPU-hours."]}}